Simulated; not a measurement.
{"formula": "K2O", "space_group": "Fm-3m", "property": "relaxed structure and ground state", "method": {"name": "vdW-DF2", "program": "VASP 6.6.1", "in_general": "The crystal is relaxed with density functional theory in VASP, a plane-wave PAW code, using vdW-DF2, a nonlocal van der Waals functional, with spin. DFT starts from a learned potential's guess (PET-MAD or PET-OMat) where that lies near the starting structure, and from the starting structure too where the guess goes far. A few collinear magnetic orders are tried wherever a moment survives, and the relaxation keeps the starting symmetry unless such an order lowers it. All this is at 0 K, for perfectly ordered crystals, without zero-point energy, spin–orbit coupling or a Hubbard U. VASP gives the energies, forces and stresses, and our own optimiser moves the atoms and the cell, with the stress corrected for the finite cutoff."}, "values": {"volume_Å3_per_atom": 23.0, "density_g_per_cm3": 2.27, "formation_energy_eV_per_atom": -1.359, "band_gap_eV": 1.53, "least_direct_gap_eV": 1.95, "magnetic_order": "none"}, "structure": {"cell": {"a": 6.511}, "sites": [["K", "8c", 0.25, 0.25, 0.25], ["O", "4a", 0, 0, 0]], "relaxed_in": "vdW-DF2", "starting_structure": "a measured one from the Crystallography Open Database", "before_relaxation": {"space_group": "Fm-3m", "cell": {"a": 6.436}, "sites": [["K", "8c", 0.25, 0.25, 0.25], ["O", "4a", 0, 0, 0]]}}, "measured": ["Measured at an unlisted temperature: a = 6.436 Å (Zintl et al., Zeitschrift für Elektrochemie und angewandte physikalische Chemie 40, 588, 1934; COD 1010878). Cells that old were often given in kX units, and so may be 0.2% too short. The relaxed volume is 3.5% larger."], "notes_on_the_results": {"notes": ["Relaxed K₂O: space group Fm-3m, 3 atoms in the primitive cell, 23.00 Å³ per atom, 2.27 g/cm³", "Neighbours: K has 4 O at 2.82 Å [KO₄ tetrahedron]. O has 8 K at 2.82 Å [OK₈ cube]. The shortest K–K distance is 3.26 Å.", "Formation energy: −1.359 eV per atom, from bcc K (space group Im-3m) and O₂ molecules.", "Magnetism: no moments survive from a start with parallel spins.", "Band gap (vdW-DF2): 1.53 eV, indirect, from X to Γ. The least direct gap is 1.95 eV, at Γ."]}, "run_times": {"this_calculation": ["VASP, vdW-DF2 single point, 2 runs (3 atoms): 15 s (4×4×4 k-mesh, spin-polarised, light settings) and 25 s (7×7×7 k-mesh) on 16 vCPUs.", "The learned potential PET-OMat, finite-difference Hessian to precondition DFT's relaxation (3 atoms): 10 s on 4 vCPUs (AMD EPYC).", "VASP, vdW-DF2 relaxation (3 atoms, 4×4×4 k-mesh, 2 steps): 27 s on 16 vCPUs (AMD EPYC).", "VASP, vdW-DF2 single point with band energies (3 atoms, 5×5×5 k-mesh, bands at 75 k-points): 44 s on 16 vCPUs (AMD EPYC).", "Together these used 30 vCPU-minutes."]}}